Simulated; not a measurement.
{"formula": "Ge7Si9", "space_group": "Pm", "property": "point defect", "of": {"defect": "Sb on Ge's site", "site": ["Ge", "1a", 0.6266, 0, 0.6267]}, "method": {"name": "r²SCAN supercell at one k-point, searched from several starting structures in PBEsol, corrected for its size, and set against HSE06's band edges", "program": "VASP 6.6.1, with our DFT code for the band edges and the permittivity, and pydefect 0.10.1 for the correction"}, "notes": ["Only the nearest neighbours are listed, so longer bonds may be left out."], "caution": "Some of these results are doubtful; see the notes after them.", "values": {"host_band_gap_eV": 0.99, "stable_charges": [1, 0], "further_charges_may_be_stable": true, "transition_levels": [{"charges": "+1/0", "above_valence_band_eV": 0.96, "below_conduction_band_eV": 0.03, "kind": "shallow donor"}], "formation_energy_with_fermi_level_at_valence_band_top_eV": {"+1": 0.24, "0": 1.21}, "formation_energy_with_fermi_level_in_mid_gap_eV": 0.74, "growth_for_these_energies": {"favours_the_defect": "most", "chemical_potentials_from_elements_at_0_K_eV": {"Sb": 0.0, "Ge": 0.0}, "in_equilibrium_with": ["the phases into which the crystal would decompose, in its place", "elemental Ge", "elemental Sb"]}}, "structure": {"cell": {"a": 11.069, "b": 3.915, "c": 15.656, "beta": 90}, "sites": [["Ge", "1a", 0, 0, 0], ["Ge", "1a", 0.0033, 0, 0.4967], ["Ge", "1a", 0.0076, 0, 0.2487], ["Ge", "1a", 0.1261, 0, 0.6267], ["Ge", "1a", 0.1308, 0, 0.8733], ["Ge", "1a", 0.4998, 0, 0.4986], ["Ge", "1a", 0.6266, 0, 0.6267], ["Ge", "1a", 0.6306, 0, 0.3724], ["Ge", "1b", 0.253, 0.5, 0.1226], ["Ge", "1b", 0.2568, 0.5, 0.6262], ["Ge", "1b", 0.3813, 0.5, 0.2502], ["Ge", "1b", 0.3837, 0.5, 0.9964], ["Ge", "1b", 0.7574, 0.5, 0.625], ["Ge", "1b", 0.8768, 0.5, 0.2483], ["Si", "1a", 0.1286, 0, 0.1228], ["Si", "1a", 0.1329, 0, 0.3737], ["Si", "1a", 0.5038, 0, 0.7532], ["Si", "1a", 0.5066, 0, 0.2467], ["Si", "1a", 0.5094, 0, 0.9981], ["Si", "1a", 0.6292, 0, 0.123], ["Si", "1a", 0.6314, 0, 0.8745], ["Si", "1a", 1.0005, 0, 0.7511], ["Si", "1b", 0.2536, 0.5, 0.3751], ["Si", "1b", 0.2565, 0.5, 0.8725], ["Si", "1b", 0.3753, 0.5, 0.4983], ["Si", "1b", 0.3824, 0.5, 0.7516], ["Si", "1b", 0.751, 0.5, 0.1225], ["Si", "1b", 0.7534, 0.5, 0.874], ["Si", "1b", 0.7551, 0.5, 0.3749], ["Si", "1b", 0.8739, 0.5, 0.9989], ["Si", "1b", 0.8781, 0.5, 0.4972], ["Si", "1b", 0.8799, 0.5, 0.7521]], "relaxed_in": "r²SCAN", "starting_structure": "a calculated one from the Open Quantum Materials Database"}, "ground_state": {"method": "r²SCAN", "program": "our DFT code", "energy_above_hull_meV_per_atom": 9, "magnetic_order": "none"}, "notes_on_the_results": {"notes": ["Charges from +1 to −1 were calculated, in a supercell of 96 atoms whose images lie 11.1 Å apart. There, at one mean-value k-point, away from Γ, VASP relaxed twelve defect structures with PBEsol, and then, with r²SCAN, the best at each charge that the defect held. A relaxation stops, often at its first step in the second functional, once it is predicted to gain under 4 meV more in the first or 8 meV in the second, and that gain is counted. One that runs out of steps may have up to 50 meV left. The size correction (after Kumagai and Oba) uses a static permittivity of 13.1. Of three sites it is on the one that is lowest at a charge of +1, by 0.04 and 0.05 eV in PBEsol. Its other charges were started only there, and on another site its levels may differ. Of the 14 sites that Ge has, only three were calculated.", "Aligned by the mean electrostatic potential, HSE06's valence-band top lies 0.20 eV below r²SCAN's, and its conduction-band bottom 0.13 eV above r²SCAN's, whose gap is 0.66 eV with the supercell's settings. Unless it is said below, a deep level stays put while those edges move, so its depth changes by that edge's shift.", "The level (+1/0) is shallow: no deeper state of its electron was found by a search that began in PBEsol, and a hydrogen-like model with a calculated band mass of 0.32 free-electron masses binds it by roughly 0.025 eV.", "At a charge of +1, it has 1 Si at 2.57 Å and 3 Ge at 2.61 Å, where Ge had 1 Si at 2.40 Å and 3 Ge at 2.44 Å.", "These energies put the crystal 9 meV per atom above its competing phases of other formulas, which is within the functional's error, so it is taken as level with them, which narrows the chemical potentials' range or fixes them.", "At a charge of −1 the extra electrons spread widely from each of the search's usual starting structures that settled in PBEsol, whose conduction band lies too low. So four distorted starting structures were relaxed again at a k-point where that band lies 0.35 eV higher. None gave a settled structure with those electrons localised in the gap. A DX centre isn't ruled out.", "The remaining notes are on the crystal's structure and ground state.", "At its size, the gap in r²SCAN is typically 20 to 40% too narrow, by our tests, and can be under half the real one."], "on_the_method": {"known_error": "Twenty donors' levels were 0.15 eV from measured ones on average, but the seven deeper than 0.1 eV were 0.4 off and the worst 1.4; formation energies were 0.5 eV off for Schottky and Frenkel pairs, nearly all in halides, and a like calculation of neutral oxygen vacancies was 0.8 eV off."}}, "run_times": {"this_property": ["Our DFT code, r²SCAN single point (32 atoms, 12 k-points): 28 s on 4 vCPUs (Intel Xeon).", "Our DFT code, HSE06 single point with band energies (32 atoms, 18 k-points, bands at 5 k-points): 6.2 min on 32 vCPUs (Intel Xeon).", "Our DFT code, r²SCAN single point with band energies (32 atoms, 36 k-points, bands at 4 k-points): 14 s on 16 vCPUs (Intel Xeon).", "Our DFT code, r²SCAN DFPT Γ-point phonons, permittivity and Born charges with their ground state (32 atoms, 36 k-points, 144-point k-mesh for the field's response in a reduced basis): 2.4 h on 16 vCPUs (Intel Xeon).", "Our DFT code, r²SCAN DFPT permittivity and Born charges with their ground state (32 atoms, 162 k-points, 384-point k-mesh for the density and further k-points of its own for the field's response): 10 min on 32 vCPUs (Intel Xeon).", "pydefect, finite-size charge corrections, 11 runs: 2 s each on 4 vCPUs (AMD EPYC), summing to 22 s.", "Its runs, timed or not, include those on the perfect crystal, and any on an element, but not those behind its hull of competing phases."]}}